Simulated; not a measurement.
{"formula": "MgSiO3", "space_group": "C2/c", "property": "refractive index and optical absorption", "method": {"name": "r²SCAN by independent particles, moved to HSE06's gap, without excitons, local fields, phonons or spin–orbit coupling", "program": "dft", "known_error": "In our tests on 54 crystals with direct gaps over 1.2 eV, it missed the refractive index measured below the gap by 3% on average, while Abbe numbers were about a quarter too high, and absorption near the edge was often only half the measured."}, "notes": ["The onsets share the error of HSE06's gap. In our tests on 19 crystals other than halides to which it gave over 6 eV, HSE06 missed the measured gap, mostly an edge of absorption, by 0.65 eV on average, and was usually too narrow.", "The remaining notes are on the crystal's structure and ground state.", "A real form can lie above another if it is made at high pressure or temperature. DFT can also misrank two forms, as r²SCAN puts rutile above anatase, and hcp Co above bcc.", "The gap in r²SCAN is typically 20 to 30% too narrow, by our tests."], "structure": {"cell": {"a": 9.39, "b": 8.818, "c": 4.994, "beta": 102.46}, "sites": [["Mg", "4e", 0, 0.0958, 0.25], ["Mg", "4e", 0, 0.7286, 0.25], ["Si", "8f", 0.2017, 0.4095, 0.2853], ["O", "8f", 0.1211, 0.2655, 0.1322], ["O", "8f", 0.1217, 0.0916, 0.6408], ["O", "8f", 0.1469, 0.4419, 0.5784]], "relaxed_in": "r²SCAN", "starting_structure": "a calculated one from the Materials Project"}, "values": {"refractive_index_at_long_wavelengths": 1.64, "electronic_permittivity": 2.69, "refractive_index_at_589_nm": 1.65, "birefringence_at_long_wavelengths": 0.008, "birefringence_at_589_nm": 0.008, "abbe_number": 82, "onset_of_direct_absorption_at_1_per_μm_eV": 6.94, "onset_above_band_gap_eV": 0.3, "onset_of_direct_absorption_at_10_per_μm_eV": 8.19, "direct_absorption_at_589_nm_per_μm": 0, "efficiency_of_an_ideal_solar_cell_0.5_μm_thick_by_direct_absorption_percent": 0.0}, "measured": ["Measured on MgSiO3 (Pbca): electronic permittivity 2.69 (along b, 60 K, polarised infrared reflectance).", "Measured on MgSiO3 (Pbca): electronic permittivity 2.76 (along a, 60 K, polarised infrared reflectance).", "Measured on MgSiO3 (clinoenstatite, P21/c): refractive index 1.66 (at 589 nm).", "Measured on MgSiO3 (enstatite, Pbca): size of the birefringence 0.009 (single crystal, at 589 nm, natural gem mineral).", "Measured on MgSiO3 (enstatite, Pbca): size of the birefringence 0.009 (single crystal, at 589 nm, natural mineral, gamma minus alpha).", "Measured on MgSiO3 (enstatite, Pbca): size of the birefringence 0.01 (at 589 nm)."], "ground_state": {"method": "r²SCAN", "program": "dft", "energy_above_hull_meV_per_atom": 9, "magnetic_order": "none"}, "notes_on_the_results": {"notes": ["Every transition is moved up by 1.08 eV, which makes the least direct gap 6.78 eV, as in HSE06. The band gap in HSE06 is 6.64 eV, and without phonons nothing is absorbed between the two.", "The transition across r²SCAN's least direct gap, at Γ, is allowed: its Kane energy 2|p|²/m is 1.4 eV, as a mean over polarisations.", "Some polarisation reaches 1 per μm at 6.80 eV, and at 7.52 eV all of them do, a spread of 0.72 eV.", "The remaining notes are on the crystal's structure and ground state.", "The crystal lies 9 meV per atom above another structure of this formula, a measured one (COD 1548551) in space group P2_1/c."]}, "run_times": {"this_property": ["HSE06 single point with band energies (20 atoms, 36 k-points, bands at 1 k-point): 37 s on 16 vCPUs (Intel Xeon).", "r²SCAN single point with independent-particle optics, 2 runs (20 atoms, 90 k-points): 27 s (1 k-point for the optics, 36 empty bands) and 12 min (53 empty bands) on 4 vCPUs (AMD EPYC).", "Together these used 61 vCPU-minutes."]}}